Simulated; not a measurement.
{"formula": "Na2LaHgF8", "space_group": "P-1", "property": "relaxed structure and formation energy", "method": {"name": "r²SCAN", "program": "dft", "known_error": "On oxides and halides in our tests, it missed measured formation enthalpies by 0.07 eV per atom and volumes by 1% on average. Its competing phases and elements may have used any of our builds. Put on one zero, their energies agreed within 0.13 meV per atom in nine of ten, but about one magnetic run in fifty ended in another state."}, "notes": ["A learned potential took the relaxation's first steps, and DFT finished it. No distortion of lower symmetry was looked for, except any that an order of spins or orbitals brings, so the crystal may be unstable against one.", "The values with spin–orbit coupling rest on a further run, with no atom moved and the spins started along c. All the others leave it out.", "The hull is built from a list of measured and predicted phases of these elements, in the same method. Most of those were relaxed by a learned potential and then loosely by DFT, which in a few left the potential's cell as it was.", "A label such as F1 counts that element's sites, in the structure's order.", "Our list of phases has no other structure of this formula, so none was compared.", "r²SCAN can choose the wrong magnetic order, or give one to a crystal that really has none."], "caution": "Some of these results are doubtful; see the notes after them.", "structure": {"cell": {"a": 3.975, "b": 5.477, "c": 7.939, "alpha": 87.86, "beta": 90.05, "gamma": 86.91}, "sites": [["Na", "2i", 0.4951, 0.5033, 0.2582], ["La", "1a", 0, 0, 0], ["Hg", "1b", 0, 0, 0.5], ["F", "2i", 0.0287, 0.2703, 0.7645], ["F", "2i", 0.0453, 0.2128, 0.2768], ["F", "2i", 0.4287, 0.765, 0.4881], ["F", "2i", 0.4959, 0.2445, 0.0283]], "relaxed_in": "r²SCAN", "before_relaxation": {"source": "a calculated one from the Alexandria database", "space_group": "P-1", "cell": {"a": 4.018, "b": 5.575, "c": 8.088, "alpha": 87.6, "beta": 89.78, "gamma": 87.01}, "sites": [["Na", "2i", 0.4955, 0.5058, 0.2549], ["La", "1a", 0, 0, 0], ["Hg", "1b", 0, 0, 0.5], ["F", "2i", 0.0274, 0.2681, 0.7701], ["F", "2i", 0.0445, 0.2122, 0.2755], ["F", "2i", 0.4295, 0.7629, 0.4867], ["F", "2i", 0.4982, 0.2393, 0.0307]]}}, "values": {"formation_energy_eV_per_atom": -2.899, "energy_above_hull_meV_per_atom": 49, "cohesive_energy_eV_per_atom": 4.03, "band_gap_eV": 0.85, "gap_is_direct": false, "least_direct_gap_eV": 1.14, "density_g_per_cm3": 5.17, "volume_Å3_per_atom": 14.37, "magnetic_order": "ferromagnetic", "kind_of_order_is_decided_in_this_method": false, "net_moment_μB_per_formula_unit": 1.0, "formation_energy_with_spin_orbit_eV_per_atom": -2.903, "band_gap_with_spin_orbit_eV": 0.8, "dimensions_of_bonding": 3, "is_polar": false, "nearest_neighbours_Å": {"Hg–F": 2.08, "Na–F": 2.32, "La–F": 2.35}, "neighbours": {"Na": "8 F at 2.32 to 2.64 Å [NaF₈ cube]", "La": "8 F at 2.35 to 2.54 Å [LaF₈ cube]", "Hg": "8 F (4 at 2.08 to 2.10 and 4 at 2.62 to 2.67 Å) [HgF₄ square, angles 79 to 101°]", "F1": "2 Na at 2.32 and 2.37 Å, 1 La at 2.35 Å and 1 Hg at 2.62 Å", "F2": "1 Hg at 2.10 Å, 2 Na at 2.46 and 2.64 Å and 1 La at 2.54 Å", "F3": "2 Hg at 2.08 and 2.67 Å and 2 Na at 2.37 and 2.46 Å", "F4": "2 Na at 2.35 and 2.62 Å and 2 La at 2.37 and 2.46 Å"}, "shortest_distances_of_other_pairs_Å": {"Na–Hg": 3.78, "Na–La": 3.8, "Na–Na": 3.84, "La–Hg": 3.97, "La–La": 3.98, "Hg–Hg": 3.98}, "lowest_mixture_of_other_formulas": [{"formula": "NaHgF4", "space_group": "I4/mcm", "share_of_atoms": 0.5, "formation_energy_eV_per_atom": -1.907, "structure_is_by_analogy": true}, {"formula": "LaF3", "space_group": "P-3c1", "share_of_atoms": 0.333, "formation_energy_eV_per_atom": -4.508, "structure_is_from": "the Materials Project"}, {"formula": "NaF", "space_group": "Fm-3m", "share_of_atoms": 0.167, "formation_energy_eV_per_atom": -2.951, "structure_is_from": "the Materials Project"}], "energy_above_that_mixture_meV_per_atom": 49}, "notes_on_the_results": {"notes": ["Another state ties with parallel spins, which are shown by convention.", "Through its 8 F, Na shares edges with 4 Na, 4 La and 4 Hg. Through its 8 F, La shares edges with 8 Na, 2 La and 2 Hg. Through its 8 F, Hg shares edges with 8 Na, 2 La and 2 Hg.", "The formation energy is relative to bcc Na, double hcp La, solid Hg and F₂ molecules.", "The magnetic order is undecided, since the lowest states are too close to rank with confidence.", "The gap depends on the order: in r²SCAN and on the same k-points, another state, with opposed spins and no net moment, has a gap that is 0.08 eV wider.", "The band gap runs from the top of the valence bands at the zone-boundary point k = (0.5, 0, −0.5) in the majority spin to the bottom of the conduction bands at a point near k = (0.34, 0.34, 0.08) in the other. The least direct gap within one spin lies at a point near k = (0.12, 0.07, 0.26). Here k is in the reciprocal axes of the conventional cell.", "At its size, the gap in r²SCAN is typically 20 to 40% too narrow, by our tests, and can be under half the real one."]}, "run_times": {"relaxation_and_ground_state": ["The learned potential PET-MAD, first guess at the structure, which DFT may not use (12 atoms): 12 s on 4 vCPUs (Intel Xeon).", "r²SCAN single point, 2 runs (12 atoms): 8 s (80 k-points, light settings) and 10 s (48 k-points, spin-polarised) on 4 vCPUs (AMD EPYC).", "r²SCAN single point, 15 runs (spin-polarised): from 5 s (12 atoms, 80 k-points, light settings) to 25 s (24 atoms, 120 k-points) on 16 vCPUs, summing to 2.7 min.", "r²SCAN relaxation (12 atoms, 108 k-points, spin-polarised, 7 steps): 23 s on 16 vCPUs (Intel Xeon).", "r²SCAN single point with band energies, 3 runs (12 atoms, spin-polarised): from 8 s (80 k-points, bands at 20 k-points) to 51 s (240 k-points, bands at 372 k-points) on 16 vCPUs (Intel Xeon), summing to 81 s.", "r²SCAN+SOC single point with band energies (12 atoms, 80 k-points, bands at 20 k-points): 25 s on 16 vCPUs (AMD EPYC).", "Together these used 80 vCPU-minutes."]}}